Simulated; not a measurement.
{"property": "segregation of a dopant, solute or vacancy to a planar fault", "host": "Cu", "host_structure": "fcc", "fault": "coherent twin boundary on (1 1 1)", "guest": "Li on a site of Cu", "series": ["Guests on sites of Cu at the coherent twin boundary on (1 1 1) in fcc Cu"], "definition": "A segregation energy is that of the cell with the guest at a site, less that with it at the reference, 8.3 Å from the fault's middle. A negative one means that the fault binds the guest.", "method": "r²SCAN, with plane waves and PAW, in a fixed periodic cell of 192 sites, in which the faults lie 17 Å apart and the guest 8.8 Å from its images. The learned potential PET-MAD, which knows no charge, relaxed 15 starts, with the guest or its neighbours pushed off each site. r²SCAN relaxed every atom, from each ideal site, keeping each start's symmetry. The plane waves faded out smoothly about a cutoff of 450 eV, with Gaussian smearing of 0.2 eV, and energies are taken to zero width. It was relaxed on 4×4×1 k-points, and its energy is on 7×7×2. The DFT code's search for lower electronic states ran on each final structure, on the coarser mesh, and included magnetic ones. PBEsol and RPBE repeated the main sites as single points on r²SCAN's structures, at 360 and 360 eV. The structures were scaled by 0.997 for PBEsol and 1.027 for RPBE, which brings the pure host to that functional's own volume. There is no spin–orbit coupling, and no vibration or temperature. Neighbours are listed out to 3.08 Å, or to 1.22 times the nearest one's distance if that is more.", "known_errors": "No segregation energy has been checked directly. The changes that they imply in an intrinsic fault's energy missed their check against four measured alloys of Cu and Ag, with 5 to 10% of solute: all fell, as measured, but the median error was 75% (8 mJ/m²), and the three of Cu fell too far. Wider or longer cells, or denser k-meshes, moved the energies of ten substitutional solutes in nonmagnetic elemental metals by 0.005 eV (5%) on average, and at most by 0.02. Larger cells weren't tried in compounds. A search with three times the starts and no symmetry changed one of 13 cases drawn at random, none of them an interstitial, by over 0.01 eV. That was Ni in TiN, by 0.06, which can leave its site in several directions. A metal's expansion is an estimate, corrected by the finer mesh's stress and a guessed stiffness, and can differ by 0.05 Å from its relaxed structure's.", "segregation_energy_on_the_site_nearest_the_fault's_middle_eV": {"r2SCAN": -0.014, "PBEsol": -0.013, "RPBE": -0.012}, "agreement": "The methods agree on the sign. They span 0.002, or 15% of their mean size.", "sites": [{"height_ang": 0.0, "segregation_energy_eV": {"r2SCAN": -0.014, "PBEsol": -0.013, "RPBE": -0.012}, "r2SCAN": {"without_the_guest": {"stacking": "hexagonal", "neighbours_ang": "12 Cu at 2.530", "bader_charge_e": 0.0}, "neighbours_ang": "12 Cu at 2.541", "move_off_the_site_ang": 0.0, "bader_charge_e": 0.84, "segregation_on_the_coarser_mesh_eV": -0.016}}, {"height_ang": -2.07, "segregation_energy_eV": {"r2SCAN": -0.001, "PBEsol": 0.0, "RPBE": -0.001}, "r2SCAN": {"without_the_guest": {"stacking": "cubic", "neighbours_ang": "9 Cu at 2.528, 3 Cu at 2.532", "bader_charge_e": 0.0}, "neighbours_ang": "9 Cu at 2.539, 3 Cu at 2.543", "move_off_the_site_ang": 0.0, "bader_charge_e": 0.84, "segregation_on_the_coarser_mesh_eV": -0.003}}, {"height_ang": -4.13, "segregation_energy_eV": {"r2SCAN": 0.005}, "r2SCAN": {"without_the_guest": {"stacking": "cubic", "neighbours_ang": "12 Cu at 2.528", "bader_charge_e": 0.0}, "neighbours_ang": "12 Cu at 2.538", "move_off_the_site_ang": 0.0, "bader_charge_e": 0.84, "segregation_on_the_coarser_mesh_eV": 0.004}}, {"height_ang": -6.2, "segregation_energy_eV": {"r2SCAN": 0.001}, "r2SCAN": {"without_the_guest": {"stacking": "cubic", "neighbours_ang": "12 Cu at 2.528", "bader_charge_e": 0.0}, "neighbours_ang": "12 Cu at 2.538", "move_off_the_site_ang": 0.0, "bader_charge_e": 0.84, "segregation_on_the_coarser_mesh_eV": 0.002}}, {"height_ang": -8.26, "role": "the reference", "stands_at_eV": 0.0, "r2SCAN": {"without_the_guest": {"stacking": "cubic", "neighbours_ang": "12 Cu at 2.528", "bader_charge_e": 0.0}, "neighbours_ang": "12 Cu at 2.538", "move_off_the_site_ang": 0.0, "bader_charge_e": 0.84}}], "change_in_the_fault's_energy_for_each_percent_of_those_sites_mJ_per_m2": {"about": "It's an estimate for dilute guests spread at random, with no segregation. One part sums the energies on the 5 atomic planes of Cu nearest the fault, and is uncertain by about 0.7, from the reference alone. The other is from the fault's own stress, as each per cent changes the lattice by +0.013%, taken as alike along all axes.", "r2SCAN": -0.2, "its_parts": {"from_the_sites": -0.2, "from_the_lattice": 0.0}}, "relaxation_volume_at_the_reference_from_the_cell's_pressure_r2SCAN_ang3": 0.4, "clean_fault_r2SCAN": {"energy_mJ_per_m2": 24.3, "expansion_along_the_normal_ang": 0.01, "volume_for_each_site_ang3": 11.43}, "perfect_crystal_r2SCAN": {"space_group": "Fm-3m (225)", "unstrained_cell_to_which_the_indices_refer": {"a_ang": 3.576, "b_ang": 3.576, "c_ang": 3.576, "alpha": 90.0, "beta": 90.0, "gamma": 90.0}, "bulk_modulus_at_fixed_shape_and_sites_GPa": 162}, "structures_r2SCAN": {"about": "The atoms are those nearest the guest, in Å from it, with z along the fault's normal.", "cell_ang": [[7.585, -4.379, 0.0], [0.0, 8.759, 0.0], [0.0, 0.0, 33.043]], "at_a_height_of_0.0_ang": ["Li 0.000 0.000 0.000", "Cu 1.274 2.196 0.000", "Cu 2.539 0.005 0.000", "Cu -1.265 -2.201 0.000", "Cu 1.265 -2.201 0.000", "Cu -2.539 0.005 0.000", "Cu -1.274 2.196 0.000", "Cu -1.270 0.733 -2.077", "Cu -1.270 0.733 2.077", "Cu 0.000 -1.466 -2.077", "Cu 0.000 -1.466 2.077", "Cu 1.270 0.733 -2.077", "Cu 1.270 0.733 2.077", "Cu -2.517 -1.453 -2.061", "Cu -2.517 -1.453 2.061", "Cu 2.517 -1.453 -2.061", "Cu 2.517 -1.453 2.061", "Cu 0.000 2.906 -2.061", "Cu 0.000 2.906 2.061", "Cu -3.790 -2.188 0.000", "Cu 0.000 4.376 0.000", "Cu 3.790 -2.188 0.000", "Cu -1.264 -0.730 -4.134", "Cu -1.264 -0.730 4.134", "Cu 0.000 1.459 -4.134", "Cu 0.000 1.459 4.134", "Cu 1.264 -0.730 -4.134", "Cu 1.264 -0.730 4.134", "Cu -2.533 2.920 -2.070", "Cu -2.533 2.920 2.070"], "at_the_reference": ["Li 0.000 0.000 0.000", "Cu 1.269 2.197 0.000", "Cu 2.537 0.000 0.000", "Cu -1.269 -2.197 0.000", "Cu 1.269 -2.197 0.000", "Cu -2.537 0.000 0.000", "Cu -1.269 2.197 0.000", "Cu 1.270 0.733 -2.074", "Cu -1.270 -0.733 2.074", "Cu 1.270 -0.733 2.074", "Cu 0.000 -1.466 -2.074", "Cu 0.000 1.466 2.074", "Cu -1.270 0.733 -2.074", "Cu 2.518 1.454 2.057", "Cu -2.518 -1.454 -2.057", "Cu 0.000 -2.907 2.057", "Cu 2.518 -1.454 -2.057", "Cu -2.518 1.454 2.057", "Cu 0.000 2.907 -2.057", "Cu 3.793 2.190 0.000", "Cu 0.000 4.379 0.000", "Cu 3.793 -2.190 0.000", "Cu 1.264 0.730 4.130", "Cu -1.264 -0.730 -4.130", "Cu 0.000 -1.459 4.130", "Cu 1.264 -0.730 -4.130", "Cu -1.264 0.730 4.130", "Cu 0.000 1.459 -4.130", "Cu 2.532 -2.920 2.065", "Cu 1.262 -3.653 -2.065"]}, "run_times": ["r²SCAN relaxation of the perfect crystal, in the DFT code (1 atoms): 12 s on 8 vCPUs (AMD EPYC).", "r²SCAN relaxation of a fault, with single points of it and of the perfect crystal, in the DFT code, in which at least one calculation stopped for want of memory (16 atoms): 551 s on 16 vCPUs (AMD EPYC).", "a search of a guest's sites and forms on the learned potential PET-MAD (192 atoms): 54 s on 16 vCPUs (Intel Xeon).", "r²SCAN runs of the wide cell without a guest, in the DFT code, 2 runs (192 atoms): 56 to 359 s each on 16 vCPUs (AMD EPYC).", "r²SCAN relaxation and single point of a guest at one site, in the DFT code, 5 runs (192 atoms): 1,580 to 2,527 s each on 16 vCPUs (AMD EPYC).", "PBEsol search for the perfect crystal's volume, in the DFT code (1 atoms): 4 s on 8 vCPUs (AMD EPYC).", "PBEsol single points on r²SCAN's structures, in the DFT code, 3 runs (192 atoms): 481 to 644 s each on 16 vCPUs (AMD EPYC).", "RPBE search for the perfect crystal's volume, in the DFT code (1 atoms): 6 s on 8 vCPUs (AMD EPYC).", "RPBE single points on r²SCAN's structures, in the DFT code, 3 runs (192 atoms): 341 to 537 s each on 16 vCPUs (AMD EPYC)."]}